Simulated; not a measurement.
{"formula": "La3AcRu", "space_group": "C2/m", "property": "electric field gradients and quadrupole couplings", "method": {"name": "r²SCAN", "program": "dft", "known_error": "In our tests on 74 crystals, 83 quadrupole couplings of various elements lay typically 10% from the measured ones, and within 25% four times in five, though small ones can be far off."}, "notes": ["The gradients are for atoms at rest. Vzz is the tensor's principal value of largest size. A coupling is the size of eQVzz/h, for the isotope's tabulated quadrupole moment Q (Stone, IAEA, INDC(NDS)-0833, 2021). A site's number counts its element's sites in the structure's order.", "We haven't compared a gradient at Ac with measurement, so the known error doesn't cover it.", "The values leave out spin–orbit coupling."], "caution": "Some of these results are doubtful; see the notes after them.", "structure": {"cell": {"a": 12.664, "b": 8.852, "c": 8.86, "beta": 133.64}, "sites": [["La", "4i", 0.0355, 0, 0.3264], ["La", "8j", 0.2496, 0.2114, 0.2069], ["Ac", "4i", 0.4533, 0, 0.739], ["Ru", "4i", 0.2386, 0, 0.8624]], "relaxed_in": "r²SCAN", "starting_structure": "a guess, made by putting other elements into another crystal's structure, and relaxing or resizing it with learned potentials"}, "values": {"sites": {"La1": {"Vzz_1e21_V_per_m2": 14.9, "asymmetry": 0.4, "Vzz_axis": "towards a neighbouring Ru", "isotope": "139La", "quadrupole_coupling_size_MHz": 74.2, "highest_NQR_line_MHz": 15.6}, "La2": {"Vzz_1e21_V_per_m2": 12.3, "asymmetry": 0.38, "Vzz_axis": "towards a neighbouring Ru", "isotope": "139La", "quadrupole_coupling_size_MHz": 61.3, "highest_NQR_line_MHz": 12.9}, "Ac": {"Vzz_1e21_V_per_m2": 17.6, "asymmetry": 0.55}, "Ru": {"Vzz_1e21_V_per_m2": -20.4, "asymmetry": 0.24, "isotope": "101Ru", "quadrupole_coupling_size_MHz": 227, "highest_NQR_line_MHz": 67.4}}}, "ground_state": {"method": "r²SCAN", "program": "dft", "energy_above_hull_meV_per_atom": 0, "magnetic_order": "none"}, "notes_on_the_results": {"notes": ["At Ac and Ru, a coarser mesh of k-points may change the gradient by up to a quarter, or by 0.04 × 10²¹ V/m² where it is small."]}, "run_times": {"this_property": ["r²SCAN single point with electric field gradients, 2 runs (10 atoms): 37 s (500 k-points) and 4.0 min (1,210 k-points) on 16 vCPUs (Intel Xeon)."]}}